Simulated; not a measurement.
{"formula": "ErCuS2", "space_group": "Pnma", "property": "point defect", "of": {"defect": "Zr on Er's site"}, "method": {"name": "DD-RSH-CAM supercell at one k-point, with the atoms held where r²SCAN left them after a search in PBEsol, and corrected for its size", "program": "VASP 6.6.1, with our DFT code for the band gap and the permittivities, and pydefect 0.10.1 for the correction", "known_error": "Seventeen donors' levels were 0.19 eV from measured ones on average, but the six deeper than 0.1 eV were 0.4 off and the worst 1.7."}, "notes": ["Charges from +1 to −3 were calculated, in a supercell of 64 atoms whose images lie 10.0 Å apart. There, at one mean-value k-point, away from Γ, VASP relaxed 21 defect structures with PBEsol, and then, with r²SCAN, the best at each charge that the defect held. A relaxation stops, often at its first step in the second functional, once it is predicted to gain under 4 meV more in the first or 8 meV in the second, and that gain is counted. One that runs out of steps may have up to 50 meV left. The size correction (after Kumagai and Oba) uses a static permittivity of 13.3 to 16.1 by axis.", "Where Zr has a partly filled d or f shell, its levels are less sure, since its structures and spins come from semilocal functionals, and a hybrid too can misplace such a shell.", "Each charge's spin was chosen at a k-point that splits degenerate levels, and in PBEsol unless another came close there, so a higher one may be the true one. Only the nearest neighbours are listed, so longer bonds may be left out.", "The remaining notes are on the crystal's structure and ground state.", "Er is calculated as trivalent, with its 4f electrons held in the core, so their moment and levels are left out. Its PAW file is pslibrary's, regenerated with an added f projector that was set by agreement with VASP.", "r²SCAN puts Cu's and Ag's filled d levels too high, so such a compound's gap is typically 0.6 to 1.1 eV too narrow, and can close."], "caution": "Some of these results are doubtful; see the notes after them.", "values": {"host_band_gap_eV": 3.06, "stable_charges": [1, 0, -1], "further_charges_may_be_stable": true, "transition_levels": [{"charges": "+1/0", "above_valence_band_eV": 2.11, "below_conduction_band_eV": 0.94}, {"charges": "0/-1", "above_valence_band_eV": 2.87, "below_conduction_band_eV": 0.18}]}, "structure": {"cell": {"a": 13.278, "b": 3.911, "c": 6.214}, "sites": [["Er", "4c", 0.1341, 0.25, 0.0003], ["Cu", "4c", 0.4556, 0.25, 0.1215], ["S", "4c", 0.2956, 0.25, 0.2595], ["S", "4c", 0.4603, 0.25, 0.744]], "relaxed_in": "r²SCAN", "starting_structure": "a measured one from the Crystallography Open Database"}, "ground_state": {"method": "r²SCAN", "program": "our DFT code", "energy_above_hull_meV_per_atom": 0, "magnetic_order_without_4f_moments": "none"}, "notes_on_the_results": {"notes": ["VASP then ran DD-RSH-CAM on six of the defect's structures and on the perfect cell, with the atoms held. Those are the states that were stable in r²SCAN or might become so, with any other spin that lay lowest in PBEsol but that neither of the two could hold, and the hybrid hasn't tested any other charge. The valence-band top is the perfect cell's highest level, moved by r²SCAN's step from its k-point to the true top, and the gap of 3.1 eV is DD-RSH-CAM's by our DFT code. The 4f electrons of Er are held in the core, so any band edge, level or trapping that they would bring is left out. DD-RSH-CAM's share of exact exchange falls from 100% at short range to 14% at long range, which is the inverse of the crystal's electronic permittivity, and is half way between at 0.4 Å. In our tests DD-RSH-CAM gives Cu₂O its measured gap, but makes those of CuCl, CuBr and CuI 0.5 to 0.8 eV too wide.", "As the Fermi level rises through the gap, the defect's charge goes from +1 to 0, then −1. (+1/0) lies 2.11 eV above the valence-band top and 0.94 eV below the conduction-band bottom. (0/−1) lies 2.87 eV above the valence-band top and 0.18 eV below the conduction-band bottom.", "Counting from the valence-band top, the study from r²SCAN's energies, in HSE06's gap of 2.7 eV, has (+1/0) at 1.81 eV. That puts (+1/0) 0.85 eV below HSE06's conduction-band bottom. That study's energy at a charge of 0 isn't plain r²SCAN's, whose self-interaction tends to spread a carrier. The trapped electron's energy is taken from its orbital, as calculated in the same structure without that carrier.", "At a charge of +1, it has 6 S at 2.53 to 2.71 Å, where Er had 6 S at 2.63 to 2.77 Å. At a charge of 0, with one unpaired electron and 80% of the atoms' spin on one Zr, it has 6 S at 2.58 to 2.74 Å, where Er had 6 S at 2.63 to 2.77 Å. At a charge of −1, with two unpaired electrons and 67% of the atoms' spin on one Zr, it has 6 S at 2.59 to 2.76 Å and 2 Cu at 3.13 Å, where Er had 6 S at 2.63 to 2.77 Å and 1 Cu at 3.28 Å.", "With self-interaction taken out, the study in r²SCAN traps an electron 0.85 eV from the conduction-band bottom, at a charge of 0. Methods can differ by half an eV or more on such a carrier, even on one structure.", "No starting structure put a second electron into the first one's distortion, so a state with two may lie lower than any here, which would deepen its level or add one."]}, "run_times": {"this_property": ["Our DFT code, r²SCAN DFPT permittivity and Born charges with their ground state (16 atoms, 48 k-points, 384-point k-mesh for the field's response in a reduced basis): 4.0 min on 16 vCPUs (AMD EPYC).", "Our DFT code, RPA@r²SCAN dielectric matrix at one q-point with its ground state (16 atoms, 4 k-points, 1,346 empty bands, 150 eV screening cutoff): 2.1 min on 16 vCPUs (Intel Xeon).", "Our DFT code, DD-RSH-CAM single point (16 atoms, 30 k-points): 68 s on 16 vCPUs (AMD EPYC).", "Our DFT code, DD-RSH-CAM's screened stand-in single point with band energies (16 atoms, 30 k-points, bands at 4 k-points): 3.6 min on 16 vCPUs (Intel Xeon).", "Our DFT code, r²SCAN single point (16 atoms, 30 k-points): 10 s on 4 vCPUs (AMD EPYC).", "Our DFT code, HSE06 single point with band energies (16 atoms, 30 k-points, bands at 4 k-points): 2.3 min on 16 vCPUs (AMD EPYC).", "Our DFT code, r²SCAN single point with band energies (16 atoms, 64 k-points, bands at 4 k-points): 19 s on 4 vCPUs (AMD EPYC).", "Our DFT code, r²SCAN DFPT Γ-point phonons, permittivity and Born charges with their ground state (16 atoms, 48 k-points, 384-point k-mesh for the field's response in a reduced basis): 8.5 min on 16 vCPUs (AMD EPYC).", "pydefect, finite-size charge corrections, 33 runs: 1 to 3 s each on 4 vCPUs (AMD EPYC), summing to 60 s.", "Its runs, timed or not, include those on the perfect crystal, and the semilocal search for the defect's structures."]}}